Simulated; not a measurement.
{"formula": "ScAsSe", "space_group": "Pnma", "property": "surface energy and band edges", "of": {"face": "(0 0 1)", "termination": "Sc, with Se at 0.09 Å beneath it as cut"}, "method": {"name": "r²SCAN on a slab, with HSE06 for the band edges that are marked so", "program": "dft", "known_error": "In our tests on ten faces, ionisation energies were on average 0.4 eV off in HSE06 and 0.8 in r²SCAN, and up to 1.1 and 1.7 too low (MgO), and seven faces' affinities 0.3 and 0.4 eV off on average, and up to 0.9 and 1.2; the surface energy is untested."}, "notes": ["The cut breaks 15.5 Sc–Se (2.87 Å) and 7.8 Sc–As (2.84 Å) bonds per nm², for the two new faces together.", "The slab is bare and stoichiometric. A learned potential (PET-OMat) chose its cut and starting positions, from which r²SCAN relaxed it, with its middle held. A reconstruction may have been missed."], "caution": "Some of these results are doubtful; see the notes after them.", "structure": {"cell": {"a": 6.941, "b": 3.717, "c": 9.21}, "sites": [["Sc", "4c", 0.2229, 0.25, 0.164], ["As", "4c", 0.1069, 0.25, 0.4592], ["Se", "4c", 0.076, 0.25, 0.8462]], "relaxed_in": "r²SCAN", "starting_structure": "a calculated one from the Alexandria database", "slab": {"atoms": 36, "thickness_A": 27.6, "surface_cell": {"a": 3.72, "b": 6.94, "gamma": 90.0}}}, "values": {"surface_energy_J_per_m2": 0.66, "ionisation_energy_eV": 5.1, "electron_affinity_eV": 4.91, "ionisation_energy_hse06_eV": 5.23, "electron_affinity_hse06_eV": 4.81, "gap_at_face_eV": 0.19, "tensile_surface_stress_averaged_over_directions_N_per_m": -0.3, "outer_atoms_move_out_from_slab_middle_A": {"Sc": -0.49}}, "ground_state": {"method": "r²SCAN", "program": "dft", "energy_above_hull_meV_per_atom": 87, "magnetic_order": "none"}, "notes_on_the_results": {"notes": ["Another cut of this face, which the learned potential puts about as low or lower, wasn't calculated to the end or failed a check.", "The remaining notes are on the crystal's structure and ground state.", "Another structure of this formula, one built by analogy in space group P4/nmm, lies 24 meV per atom below the crystal.", "In r²SCAN, a gap as narrow as this crystal's is often half the real one, or less."]}, "run_times": {"this_property": ["The learned potential PET-OMat, first guess at the structure, which DFT may not use (12 atoms): 8 s on 4 vCPUs (Intel Xeon).", "The learned potential PET-OMat, screening and relaxations of candidate slabs, 3 runs (at most 128 atoms): from 35 s (1 face) to 3.6 min (14 faces) on 16 vCPUs, summing to 5.5 min.", "r²SCAN single point, 10 runs: from 10 s (24 atoms, 24 k-points, cell with vacuum) to 4.1 min (72 atoms, 32 k-points, cell with vacuum) on 16 vCPUs, summing to 17 min.", "r²SCAN single point, 5 runs: from 18 s (12 atoms, 160 k-points) to 65 s (24 atoms, 40 k-points, cell with vacuum) on 4 vCPUs (Intel Xeon), summing to 2.7 min.", "r²SCAN relaxation in a fixed cell, 5 runs (cell with vacuum): from 28 s (24 atoms, 24 k-points, 7 steps) to 5.5 min (72 atoms, 6 k-points, 16 steps) on 16 vCPUs, summing to 11 min.", "r²SCAN single point with band energies (36 atoms, 40 k-points, bands at 26 k-points, cell with vacuum): 58 s on 16 vCPUs (AMD EPYC).", "r²SCAN single point with band energies, 2 runs (12 atoms, bands at 1 k-point): 16 s (72 k-points) and 18 s (108 k-points) on 4 vCPUs (Intel Xeon).", "HSE06 single point with band energies (12 atoms, 72 k-points, bands at 5 k-points): 35 s on 16 vCPUs (AMD EPYC).", "HSE06 single point with band energies (12 atoms, 72 k-points, bands at 1 k-point): 38 s on 16 vCPUs (AMD EPYC).", "HSE06 single point (24 atoms, 15 k-points, cell with vacuum): 60 s on 16 vCPUs (AMD EPYC).", "Together these used 10 vCPU-hours.", "These runs were for 5 cuts of its faces together."]}}